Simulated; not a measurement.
{"formula": "MnFeSi2O6", "space_group": "C2/c", "property": "band gap and magnetic moments under pressure", "method": {"name": "r²SCAN+U (U = 1.7 eV on Mn and 2.5 eV on Fe), from cells of slightly less and more volume with the shape and atoms relaxed, at 0 K", "program": "dft", "known_error": "In our tests of r²SCAN on nine mostly stiff crystals without moments, the gap's dE/d ln V was on average 1.0 eV from the measured one and its dE/dP 7 meV per GPa, though a soft crystal's error per GPa can be many times that, and those tests say nothing of a magnet's slopes."}, "notes": ["The remaining notes are on the crystal's structure and ground state.", "In our tests on oxides, the gap in r²SCAN with a U missed measured ones by 0.5 eV on average, and was about as often too wide as too narrow.", "r²SCAN+U can choose the wrong magnetic order, or give one to a crystal that really has none."], "caution": "Some of these results are doubtful; see the notes after them.", "structure": {"cell": {"a": 9.852, "b": 9.311, "c": 5.318, "beta": 109.41}, "sites": [["Mn", "4e", 0, 0.1013, 0.25], ["Fe", "4e", 0, 0.7487, 0.25], ["Si", "8f", 0.1992, 0.4157, 0.2313], ["O", "8f", 0.1213, 0.2646, 0.1258], ["O", "8f", 0.1261, 0.0875, 0.6613], ["O", "8f", 0.1464, 0.5265, 0.9754]], "relaxed_in": "r²SCAN+U (U = 1.7 eV on Mn and 2.5 eV on Fe)", "starting_structure": "a calculated one from the Alexandria database"}, "values": {"gap_slope_with_pressure_meV_per_GPa": null, "gap_slope_with_log_volume_eV": null, "least_direct_gap_slope_with_log_volume_eV": null, "log_moment_slope_with_log_volume": 0.06, "hydrostatic_bulk_modulus_GPa": 74.7}, "ground_state": {"method": "r²SCAN+U", "program": "dft", "energy_above_hull_meV_per_atom": 3, "band_gap_eV": 3.04, "magnetic_order": "antiferromagnetic"}, "notes_on_the_results": {"notes": ["With 2% less and more volume (steps of 0.02 in ln V), and the shape and atoms relaxed, in the same magnetic order, the pressure changes by +1.41 and −1.57 GPa, which is a bulk modulus of 74.7 GPa. Each 1% of volume changes a by 0.41%, b by 0.41% and c by 0.46%, and the angles too.", "The r²SCAN+U gap changes by +12 meV when squeezed and by −24 meV when stretched. Those make no single slope. The squeezed side alone gives a dE/d ln V of −0.60 eV and the stretched side −1.22, and neither counts as a result.", "The least direct gap changes by +25 meV when squeezed and by −43 meV when stretched. Those make no single slope. The squeezed side alone gives a dE/d ln V of −1.27 eV and the stretched side −2.17, and neither counts as a result.", "The integral of the spin density's size, which is 0.87 μB per atom, changes by −0.11% when squeezed and by +0.11% when stretched, so d ln m/d ln V is 0.06.", "The remaining notes are on the crystal's structure and ground state.", "The crystal's relaxation moved far from the starting structure."]}, "run_times": {"this_property": ["r²SCAN+U relaxation in a fixed cell, 9 runs (20 atoms, 168 k-points, spin-polarised): from 27 s (1 step) to 1.9 min (6 steps) on 16 vCPUs (AMD EPYC), summing to 11 min.", "r²SCAN+U single point with band energies, 3 runs (20 atoms, 168 k-points, spin-polarised): from 34 s to 38 s (both of those: bands at 58 k-points) on 16 vCPUs (AMD EPYC), summing to 1.8 min.", "Together these used 3.4 vCPU-hours."]}}